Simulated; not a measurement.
{"formula": "KLiSO4", "space_group": "P31c", "property": "Pockels effect", "method": {"name": "r²SCAN perturbation theory for χ⁽²⁾, the Raman tensors, the Born charges and the vibrations at Γ, in a clamped cell at 0 K and at low optical frequency", "program": "The DFT code, with our own scripts for combining those by Veithen, Gonze and Ghosez's formula", "known_error": "In our tests on ten bulk crystals with gaps over 1.5 eV in r²SCAN, a main entry was typically 16% from the measured one and 0.6 to 1.3 times it, but three or four times off against films of AlN and GaN, and other entries were rougher."}, "notes": ["r is in Voigt's notation, with x along a and z along c. Symmetry gives the entries that aren't listed, and all change sign in the inverted crystal.", "Each largest value is over all polarisations of the light and directions of the field. The field's sense, which isn't given, is the one that makes r positive, and its parts' signs follow that.", "A field E changes the refractive index n by −n³rE/2.", "The remaining notes are on the crystal's structure and ground state.", "The gap in r²SCAN is typically 20 to 30% too narrow, by our tests."], "values": {"largest_r_pm_per_V": 1.35, "largest_n3r_pm_per_V": 4.39, "largest_n3r_over_the_permittivity_along_the_field_pm_per_V": 0.84, "of_the_largest_r": {"light_polarised": "along c", "field": "along c", "electrons_part_pm_per_V": 0.61, "ions_part_pm_per_V": 0.75, "clamped_permittivity_along_the_field": 5.23, "vibrations_that_give_most": [{"frequency_cm-1": 132, "part_pm_per_V": 0.58, "kinetic_energy": "72% on K and 18% on O"}, {"frequency_cm-1": 1116, "part_pm_per_V": -0.37, "kinetic_energy": "57% on O and 43% on S"}, {"frequency_cm-1": 403, "part_pm_per_V": 0.25, "kinetic_energy": "87% on Li and 13% on O"}]}, "r_pm_per_V": {"r33": -1.35, "r51": 0.58, "r13": 0.54, "r11": -0.43}, "electrons_parts_pm_per_V": {"r33": -0.61, "r51": 0.39, "r13": 0.39, "r11": -0.35}, "ions_parts_pm_per_V": {"r33": -0.75, "r51": 0.19, "r13": 0.15, "r11": -0.08}, "refractive_indices_for_light_polarised": {"across c": 1.478, "along c": 1.48}}, "measured": ["Measured on LiKSO4 (hexagonal 6, P63): refractive index 1.474 (at 546 nm, in the basal plane).", "Measured on LiKSO4 (hexagonal, P63): refractive index 1.4697 (at 656.3 nm, along c).", "Measured on LiKSO4 (P63): refractive index 1.4717 (at 589 nm, along c, 298 K).", "Measured on LiKSO4 (P63): refractive index 1.4762 (single crystal, at 486 nm, along c)."], "structure": {"cell": {"a": 5.11, "c": 8.706}, "sites": [["K", "2a", 0, 0, 0], ["Li", "2b", "1/3", "2/3", 0.1872], ["S", "2b", "1/3", "2/3", 0.7984], ["O", "2b", "1/3", "2/3", 0.9685], ["O", "6c", 0.0575, 0.3945, 0.7432]], "relaxed_in": "r²SCAN", "starting_structure": "a calculated one from the Materials Project"}, "ground_state": {"method": "r²SCAN", "program": "dft", "energy_above_hull_meV_per_atom": 0, "magnetic_order": "none"}, "notes_on_the_results": {"notes": ["The electrons' response keeps r²SCAN's own gap, which is about 6.1 eV on its k-mesh, though a mesh can miss the band edges. The cell is clamped, as above its acoustic resonances, so the part that a piezoelectric strain adds is left out.", "The product n³r is largest for about the same light and field as r.", "The ratio of n³r to the clamped permittivity along the field is largest for about the same light and field as r."]}, "run_times": {"this_property": ["r²SCAN DFPT Raman tensors and χ⁽²⁾ with their ground state (14 atoms, 18 k-points, 48-point k-mesh for the density and further k-points of its own for the field's response): 32 s on 16 vCPUs (Intel Xeon).", "r²SCAN DFPT Γ-point phonons, permittivity and Born charges with their ground state (14 atoms, 48 k-points, further k-points of its own for the field's response): 17 s on 16 vCPUs (AMD EPYC).", "Together these used 13 vCPU-minutes."]}}